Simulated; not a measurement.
{"formula": "Li4SmEr3Se8", "space_group": "R-3m", "property": "band gap", "method": {"name": "HSE06, without phonons or spin–orbit coupling", "program": "our DFT code", "known_error": "In our tests on six semiconductors with 4f electrons in the core, HSE06's gap was narrower than the measured one, mostly an edge of absorption, by 0.35 eV on average and by up to 0.6."}, "notes": ["Whether the gap is direct is left open, since the calculated cell is nearly 4 copies of a smaller one, whose bands it folds together.", "Real 4f levels can lie within the gap, and absorb light below it.", "The remaining notes are on the crystal's structure and ground state.", "Sm and Er are calculated as trivalent, with their 4f electrons held in the core, so those moments and levels are left out. Their PAW files are pslibrary's, regenerated with an added f projector that was set by agreement with VASP.", "Sm's empty 4f level may really lie below the conduction band, and narrow the gap."], "structure": {"cell": {"a": 8.101, "c": 19.458}, "sites": [["Li", "3a", 0, 0, 0], ["Li", "9e", 0.5, 0, 0], ["Sm", "3b", 0, 0, 0.5], ["Er", "9d", 0.5, 0, 0.5], ["Se", "6c", 0, 0, 0.2495], ["Se", "18h", 0.1633, 0.8367, 0.0828]], "relaxed_in": "r²SCAN", "starting_structure": "a calculated one from the Alexandria database"}, "values": {"band_gap_eV": 2.35, "gap_type": null, "least_direct_gap_eV": null}, "ground_state": {"method": "r²SCAN", "program": "our DFT code", "energy_above_hull_meV_per_atom": 3, "band_gap_eV": 1.96, "magnetic_order_without_4f_moments": "none"}, "run_times": {"this_property": ["Our DFT code, HSE06 single point with band energies (16 atoms, 3×3×3 k-mesh, bands at 3 k-points): 3.7 min on 16 vCPUs (Intel Xeon)."]}}